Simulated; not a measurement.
{"formula": "Ag2GeS3", "space_group": "Cmc2_1", "property": "barrier to an ion's migration", "of": {"ion": "Ag", "charge": 1, "mechanism": "interstitial", "path": "the easiest"}, "method": {"name": "r²SCAN in a supercell, on paths from nudged elastic bands in the learned potential PET-MAD", "program": "The DFT code, with UPET 0.3.1 and ASE 3.30 for the paths", "known_error": "For insulators' own interstitials we have compared only four barriers with measurements, and plain r²SCAN was 0.2 to 0.4 eV too low for F in three fluorites, and 0.06 for Ag in AgBr."}, "notes": ["The barrier is the least energy, above the lowest form of one isolated interstitial, at which the hops that were found join into an endless path. The energy to make the interstitial, its binding to other defects, and zero-point motion are left out.", "The supercell has 48 atoms and repeats every 9.5 Å, with the crystal's lattice held. The interstitial is made by adding Ag⁺, against a uniform background charge, so no polaron goes with it.", "The potential's own figures, the hops' lengths and the size corrections come from structures that the learned potential PET-MAD relaxed and DFT didn't. The potential was trained on r²SCAN, and has no notion of charge.", "Each energy has its own size correction, for the strain between the defect and its periodic copies, which the potential finds in a cell of 288 atoms.", "The search follows a limited number of forms and hops, and can miss a lower path.", "Fixed settings of the search for hops, unless a run says otherwise: BFGS relaxes the defect's forms to 0.015 eV/Å or for 150 steps, whichever comes first. Each hop is first relaxed halfway along, in up to 5 of the roomiest ways past the atoms in between. Only hops that may bear on a barrier, and a few more, get a band, by one of those ways. Another way gets one only if its middle lies below that band's top, so a lower way can be missed. A band starts with 5 to 9 images between its ends, and has springs of 1 eV/Å² and the improved tangent. FIRE moves it to 0.3 eV/Å or for 25 steps, and then, with its top image climbing and looser limits for the others, to 0.04 eV/Å or for 80 steps. A band that passes a resting place is split there. A top image that hasn't settled is then moved on its own, by BFGS. A hop is given up if its ends relax to other places, if over 0.12 eV/Å is left on its top image, or if an atom jumps over 2.2 Å between images. In a larger cell BFGS relaxes each form and saddle to 0.01 eV/Å or for 110 steps, with a saddle kept from moving along its band. Any band still running 120 minutes into the search is stopped, and so is any relaxation at 180 minutes.", "Fixed settings of DFT's correction of a hop: it takes up to 10 quasi-Newton steps, which start from the potential's force constants and move no atom over 0.2 Å. They end once the next is predicted to change the energy by under 0.02 eV, or 0.06 after the last that is allowed, and that change is added. A saddle whose first forces reach 0.15 eV/Å (rms) is also tested by a step off it, if any step is left.", "The remaining notes are on the crystal's structure and ground state.", "r²SCAN puts Cu's and Ag's filled d levels too high, so such a compound's gap is typically 0.6 to 1.1 eV too narrow, and can close."], "caution": "The crystal's structure or ground state is in some doubt; see the notes after the results.", "values": {"barrier_eV": 0.06, "path_crosses_the_crystal": "along c", "hops_calculated_in_DFT": [{"between": "form B and form C", "length_Å": 1.03, "direction": "along ⟨122⟩", "saddle_above_the_lowest_form_eV": 0.02}, {"between": "form B and form A", "atoms_move_by_Å": [2.31, 2.21, 1.03], "saddle_above_the_lowest_form_eV": 0.06}, {"between": "form B and form C", "atoms_move_by_Å": [2.61, 2.19, 1.03], "saddle_above_the_lowest_form_eV": 0.06}, {"between": "form D and form D", "atoms_move_by_Å": [1.73, 1.61, 1.3], "saddle_above_the_lowest_form_eV": 0.06}, {"between": "form C and form C", "atoms_move_by_Å": [2.62, 2.19], "saddle_above_the_lowest_form_eV": 0.07}, {"between": "form C and form A", "length_Å": 0.98, "direction": "along ⟨122⟩", "saddle_above_the_lowest_form_eV": 0.08}, {"between": "form B and form A", "atoms_move_by_Å": [1.03, 0.91], "saddle_above_the_lowest_form_eV": 0.09}], "energy_above_the_lowest_form_eV": {"form C": 0.0, "form B": 0.0, "form A": 0.05, "form D": 0.06}, "neighbours_of_the_ion_that_moves_farthest": {"at_the_limiting_saddle": "2 S at 2.45 Å, 2 more S at 2.91 to 3.04 Å and 1 Ge at 3.32 Å", "nearest_other_atom_there": "Ag at 2.75 Å", "nearest_S_there_had_they_not_moved": "2.11 to 2.24 Å"}, "size_correction_in_the_barrier_eV": -0.02, "by_the_learned_potential_alone": {"barrier_eV": 0.05, "energies_along_the_limiting_hop_without_size_correction_eV": [0.0, 0.02, 0.04, 0.04, 0.05, 0.06, 0.05, 0.04, 0.01], "limiting_hop_bows_by_Å": 0.4}}, "structure": {"cell": {"a": 11.814, "b": 7.04, "c": 6.451}, "sites": [["Ag", "8b", 0.1549, 0.1475, 0], ["Ge", "4a", 0, 0.3407, 0.4713], ["S", "4a", 0, 0.3592, 0.8348], ["S", "8b", 0.1565, 0.1956, 0.3889]], "relaxed_in": "r²SCAN", "starting_structure": "a calculated one from the Materials Project"}, "ground_state": {"method": "r²SCAN", "program": "dft", "energy_above_hull_meV_per_atom": 5, "magnetic_order": "none"}, "notes_on_the_results": {"notes": ["As the potential relaxes it, without DFT, the interstitial can rest in several forms. Form A is at (0.22, 0.44, 0.11), with 4 S at 2.53 to 2.93 Å and 2 Ge at 3.20 to 3.67 Å. Form B, which is 0.02 eV higher, is a pair of Ag atoms 2.77 Å apart, in place of one on a site of Ag. Form C, which is 0.02 eV higher, is at (0.26, 0.35, 0.20), with 2 S at 2.41 to 2.45 Å, 2 more S at 3.01 to 3.15 Å and 3 Ge at 3.51 to 3.99 Å. Form D, which is 0.06 eV higher, is a pair of Ag atoms 2.74 Å apart, in place of one on a site of Ag.", "On the potential's interstitial and saddle, r²SCAN found forces of 0.07 eV/Å (rms). Relaxing them in r²SCAN moved atoms by up to 0.10 Å. That took 1 step for the interstitial and 1 step for the saddle.", "Of 40 candidate hops, the potential has a finished band for 32. With no correction for the cell's size, it has the limiting hop's top at 0.06 eV. The lowest hops that this calculation left to the potential are one from form C to form D, in which 2 atoms move together, by 1.81 and 1.73 Å, with its top at 0.05 eV; one from form B to form D, in which 3 atoms move together, by 1.84, 1.73 and 1.03 Å, at 0.06 eV; one from form B to form D, of 3.24 Å, at 0.09 eV. Those with no finished band include one from form C to form D, of 1.30 Å, whose roughly relaxed middle lies at 0.05 eV.", "No barrier is given for all three directions, since one candidate hop's saddle wasn't reached or wasn't sought, and the learned potential's rough energy halfway along it leaves open that this hop gives a lower path.", "In the supercell the potential has 0.06 eV for the saddle that limits its own easiest path, and on the same structures, with no atom moved, a second potential, PET-OMat, has 0.03 eV.", "The remaining notes are on the crystal's structure and ground state.", "The crystal lies 5 meV per atom above another structure of this formula, one from our own calculations in space group Cc."]}, "run_times": {"this_property": ["The learned potential PET-MAD, relaxations and nudged elastic bands for an interstitial's hops, then single points of the smaller cell in PET-OMat (49 atoms, at least 32 paths, minima and saddles relaxed again with 289 atoms): 34 min on 16 vCPUs (AMD EPYC).", "The learned potential PET-MAD, finite-difference Hessian to precondition DFT's steps, 11 runs (49 atoms): 27 to 43 s each on 4 vCPUs (AMD EPYC), summing to 7.1 min.", "r²SCAN single point, 22 runs (49 atoms, 4 k-points, charged cell): 22 to 36 s each on 4 vCPUs (AMD EPYC), summing to 11 min.", "Together these used 10 vCPU-hours."]}}